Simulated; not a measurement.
{"formula": "Y2Ir3CuAl4", "space_group": "P-4m2", "property": "electric field gradients and quadrupole couplings", "method": {"name": "r²SCAN", "program": "dft", "known_error": "These runs use's own PAW data, which differ from the ground state's."}, "notes": ["The gradients are for atoms at rest. Vzz is the tensor's principal value of largest size. A coupling is the size of eQVzz/h, for the isotope's tabulated quadrupole moment Q (Stone, IAEA, INDC(NDS)-0833, 2021). A site's number counts its element's sites in the structure's order.", "Spin–orbit coupling is left out, which can move the gradients at and beside Ir. In our tests it moved some heavy elements' by next to nothing, and Bi's in Bi₂Se₃ by over half.", "At Y, Cu, Al1, Al2 and Al3, a coarser mesh of k-points may change the gradient by up to a quarter, or by 0.04 × 10²¹ V/m² where it is small."], "caution": "Some of these results are doubtful; see the notes after them.", "structure": {"cell": {"a": 4.075, "c": 10.619}, "sites": [["Y", "2g", 0, 0.5, 0.2498], ["Ir", "1a", 0, 0, 0], ["Ir", "2g", 0, 0.5, 0.6395], ["Cu", "1b", 0.5, 0.5, 0], ["Al", "1c", 0.5, 0.5, 0.5], ["Al", "1d", 0, 0, 0.5], ["Al", "2g", 0, 0.5, 0.8737]], "relaxed_in": "r²SCAN", "starting_structure": "a calculated one from the Alexandria database"}, "values": {"sites": {"Y": {"Vzz_1e21_V_per_m2": 5.26, "asymmetry": 0.21}, "Ir1": {"Vzz_1e21_V_per_m2": -5.49, "asymmetry": 0.0, "Vzz_axis": "along c", "isotope": "191Ir", "quadrupole_coupling_size_MHz": 108, "highest_NQR_line_MHz": 54.2}, "Ir2": {"Vzz_1e21_V_per_m2": -11.7, "asymmetry": 0.2, "Vzz_axis": "along c (towards a neighbouring Al)", "isotope": "191Ir", "quadrupole_coupling_size_MHz": 230, "highest_NQR_line_MHz": 116}, "Cu": {"Vzz_1e21_V_per_m2": 3.4, "asymmetry": 0.0, "isotope": "63Cu", "quadrupole_coupling_size_MHz": 18.1, "highest_NQR_line_MHz": 9.04}, "Al1": {"Vzz_1e21_V_per_m2": -0.77, "asymmetry": 0.0, "isotope": "27Al", "quadrupole_coupling_size_MHz": 2.73, "highest_NQR_line_MHz": 0.819}, "Al2": {"Vzz_1e21_V_per_m2": -0.88, "asymmetry": 0.0, "isotope": "27Al", "quadrupole_coupling_size_MHz": 3.12, "highest_NQR_line_MHz": 0.936}, "Al3": {"Vzz_1e21_V_per_m2": 2.41, "asymmetry": 0.25, "isotope": "27Al", "quadrupole_coupling_size_MHz": 8.55, "highest_NQR_line_MHz": 2.53}}}, "ground_state": {"method": "r²SCAN", "program": "dft", "energy_above_hull_meV_per_atom": 70, "magnetic_order": "none"}, "notes_on_the_results": {"notes": ["At Ir1, a coarser mesh of k-points changes the gradient by 7%.", "By Löwdin's projections in the DFT code, Ir1's d orbitals hold 8.25 electrons, and dxy + dx²−y² − (dxz + dyz)/2 − dz² is −0.07, with z along the axis of Vzz; Ir2's d orbitals hold 8.28 electrons, and dxy + dx²−y² − (dxz + dyz)/2 − dz² is +0.05, with z along the axis of Vzz. These counts move charge from anions to cations, so they compare only between sites with like neighbours, and to about 0.03 electron. A positive imbalance makes Vzz more positive, but uneven p orbitals, which aren't counted, often outweigh it.", "The gradient at Ir1 and Ir2 is less sure than the known error says."]}, "run_times": {"this_property": ["r²SCAN single point with electric field gradients (10 atoms, 2,250 k-points): 2.3 min on 4 vCPUs (Intel Xeon).", "r²SCAN single point with electric field gradients on a coarser k-mesh as a check (10 atoms, 1,024 k-points): 66 s on 4 vCPUs (Intel Xeon).", "r²SCAN single point (10 atoms, 486 k-points): 29 s on 4 vCPUs (AMD EPYC).", "Together these used 16 vCPU-minutes."]}}